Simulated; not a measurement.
{"formula": "NpAm4O10", "space_group": "I4/mmm", "property": "orbital make-up of the electronic states", "method": {"name": "r²SCAN, with Löwdin's projections of the states", "program": "our DFT code", "known_error": "In our tests on 61 crystals, our DFT code and VASP agreed within 0.05 eV on a centre and 1 point on a share nine times in ten, but another choice of orbitals often changes a share by 10 to 60% of itself, and typically moves a centre by 0.1 eV, or by 0.3 for an early metal's d and 0.7 for a metal's p."}, "notes": ["Our DFT code projects the states on free atoms' orbitals, made orthogonal by Löwdin's method, and our own script averages over energy, so counts and shares are approximate.", "A shell's centre is the mean energy of the middle 80% of its filled states, over all its element's atoms, and its marks are the means around their 10% and 90% points. Its count includes its share of the bonds, so a formally empty shell has one too.", "What a shell has below the lowest energy that is counted, as in the 2s bands of N, O and F, is left out, so its count can be short.", "Energies are from the Fermi level, and states are counted down to −12 eV. A shell may have gaps between its marks, so its centre is a mean and needn't be a level. Weight in a distant band can pull a mark far out, and the centre too.", "In reality the 5f states of Np and Am are much changed by spin–orbit coupling and by correlation, which are left out, so their figures are only a rough guide.", "Densities of states are of both spins, and are converged to about 5%, except beside narrow peaks and in dips. Those at the Fermi level are averaged over about 0.1 eV, so beside a steep edge they take in its tail.", "The rest of the states lies in shells that aren't named, such as most elements' outer s, or in no orbital, as between the atoms. Most metals' empty p shells aren't projected on, so their neighbours' counts and shares take in part of that weight.", "The d shells of Np and Am are wide enough to take in part of the neighbours' states, so their weight in the filled states and at the Fermi level can be too high.", "The remaining notes are on the crystal's structure and ground state.", "Nearly all the compounds of Am from which the hull is built are copies of like elements' compounds, so a missing competing phase is likelier than usual.", "A partly filled 5f shell has several states in r²SCAN, and a calculation can end in one that is up to 0.1 eV per atom above the lowest, with another gap and another ranking of the magnetic orders. In our tests against measurement, r²SCAN bound trivalent americium too weakly, by about 0.8 eV for each Am atom, and tetravalent by 0.4. So it can make americium divalent where it really isn't.", "The ground state's moments on neptunium and americium are the spins alone, without the orbital moments that spin–orbit coupling brings. The real moments on neptunium and americium, and their order, may be quite different, or they may vanish.", "r²SCAN can give a metal moments that are too large, or that the real one lacks, and can choose the wrong order."], "structure": {"cell": {"a": 3.804, "c": 26.988}, "sites": [["Np", "2a", 0, 0, 0], ["Am", "4e", 0, 0, 0.2002], ["Am", "4e", 0, 0, 0.3992], ["O", "4d", 0, 0.5, 0.25], ["O", "8g", 0, 0.5, 0.0481], ["O", "8g", 0, 0.5, 0.1501]], "relaxed_in": "r²SCAN", "starting_structure": "a guess, made by putting other elements into another crystal's structure, with its cell estimated from like compounds, by learned potentials and a fit to DFT's volumes"}, "values": {"filled_shells": {"Np 6d": {"electrons_per_atom": 1.4, "centre_eV": -4.74, "lower_mark_eV": -5.6, "upper_mark_eV": -3.0}, "Np 5f": {"electrons_per_atom": 3.7, "centre_eV": -1.31, "lower_mark_eV": -3.9, "upper_mark_eV": -0.2}, "Am 6d": {"electrons_per_atom": 1.2, "centre_eV": -4.33, "lower_mark_eV": -5.4, "upper_mark_eV": -2.6}, "Am 5f": {"electrons_per_atom": 6.0, "centre_eV": -1.35, "lower_mark_eV": -3.3, "upper_mark_eV": -0.3}, "O 2p": {"electrons_per_atom": 4.6, "centre_eV": -3.54, "lower_mark_eV": -5.1, "upper_mark_eV": -2.0}}, "states_at_the_fermi_level_per_eV_per_atom": 0.62, "mean_states_per_eV_per_atom_in_ranges_from_the_fermi_level": {"−1.5 to 0 eV": 1.0, "−0.3 to 0 eV": 0.86, "0 to 0.3 eV": 0.5, "0 to 1.5 eV": 0.44}, "shares_at_the_fermi_level_percent": {"Am 5f": 62, "O 2p": 24, "Np 5f": 10, "Am 6d": 2, "the rest": 2}, "states_at_the_fermi_level_per_eV_per_atom_of_its_element": {"Np 6d": 0.026, "Np 5f": 0.94, "Am 6d": 0.039, "Am 5f": 1.43, "O 2p": 0.22}}, "ground_state": {"method": "r²SCAN", "program": "our DFT code", "energy_above_hull_meV_per_atom": 13, "magnetic_order": "ferromagnetic"}, "notes_on_the_results": {"notes": ["Within 1.5 eV of the Fermi level the density of states, per eV and atom and averaged over about 0.1 eV, is highest (2.13) at −1.20 eV. It stays above half of that from −1.43 to −1.02 eV. Within 1.5 eV of the Fermi level it is lowest (0.22) at +0.60 eV.", "The remaining notes are on the crystal's structure and ground state.", "The crystal lies 13 meV per atom above another structure of this formula, one built by analogy in space group C2/m.", "r²SCAN puts the filled 5f levels of neptunium and americium too high and the empty ones too low, which can close a gap, and then makes its magnetic order unreliable. Such salts are usually insulators, so the real crystal may well have a gap.", "Spin–orbit coupling takes the ground state's density of states at the Fermi level from 0.62 to 0.75 per eV per atom."]}, "run_times": {"this_property": ["Our DFT code, r²SCAN single point with density of states (15 atoms, 10×10×10 k-mesh, 17×17×17 k-mesh for the density of states, spin-polarised): 5.8 min on 16 vCPUs (Intel Xeon)."]}}